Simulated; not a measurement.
{"formula": "FeMoO4", "space_group": "C2/m", "property": "magnetic ground state among collinear orders", "method": {"name": "r²SCAN+U (U = 2.5 eV on Fe and 2.7 eV on Mo)", "program": "dft", "known_error": "On oxides and halides with a U in our tests, it told rightly whether a magnet has a net moment or is an antiferromagnet in 158 of 184, missed measured ordered moments by 0.3 μB on average, and gave an order to 10 of 11 that really have none. Its competing phases and elements may have used one too. Put on one zero, their energies agreed within 0.13 meV per atom in nine of ten, but about one magnetic run in fifty ended in another state."}, "notes": ["The moments are spins alone, and a site's is that within a sphere whose radius is about 0.4 of its atom's shortest bond.", "A label such as Fe1 counts that element's sites, in the structure's order.", "In our tests on oxides, the gap in r²SCAN with a U missed measured ones by 0.5 eV on average, and was about as often too wide as too narrow."], "caution": "Some of these results are doubtful; see the notes after them.", "values": {"magnetic_order": "antiferromagnetic", "kind_of_order_is_decided_in_this_method": true, "net_moment_μB_per_formula_unit": 0.0, "site_moments_μB": {"Fe1": [3.45, -3.45], "Fe2": [3.46, -3.46], "O1": [0.04, -0.04], "O3": [0.03, -0.03]}, "list_of_orders": [{"order": "the ground state's order (spins opposed in none of the Fe1–Fe2 pairs at 3.29 Å, none of the Fe2–Fe2 pairs at 5.09 Å and all at 5.18 Å)", "energy_meV_per_magnetic_atom": -1.4}, {"order": "spins opposed in none of the Fe1–Fe2 pairs at 3.29 Å, all of the Fe2–Fe2 pairs at 5.09 Å and all at 5.18 Å", "energy_meV_per_magnetic_atom": -0.8}, {"order": "spins opposed in none of the Fe1–Fe2 pairs at 3.29 Å, half of the Fe2–Fe2 pairs at 5.09 Å and all at 5.18 Å", "energy_meV_per_magnetic_atom": -0.6}, {"order": "parallel spins", "energy_meV_per_magnetic_atom": 0}, {"order": "spins opposed in all of the Fe1–Fe2 pairs at 3.29 Å, all of the Fe2–Fe2 pairs at 5.09 Å and all at 5.18 Å", "energy_meV_per_magnetic_atom": 2.0}]}, "structure": {"cell": {"a": 10.35, "b": 9.374, "c": 7.111, "beta": 106.38}, "sites": [["Fe", "4g", 0, 0.1822, 0], ["Fe", "4i", 0.2042, 0, 0.3569], ["Mo", "4h", 0, 0.2483, 0.5], ["Mo", "4i", 0.2669, 0, 0.8995], ["O", "4i", 0.1406, 0, 0.0371], ["O", "4i", 0.1934, 0, 0.6436], ["O", "8j", 0.0428, 0.153, 0.3041], ["O", "8j", 0.1365, 0.3461, 0.0367], ["O", "8j", 0.139, 0.3549, 0.6068]], "relaxed_in": "r²SCAN+U (U = 2.5 eV on Fe and 2.7 eV on Mo)", "starting_structure": "a calculated one from the Materials Project"}, "ground_state": {"method": "r²SCAN+U", "program": "dft", "energy_above_hull_meV_per_atom": 19}, "notes_on_the_results": {"notes": ["By their coarse meshes of k-points, the list's energies can be several meV off.", "Another structure of this formula, one built by analogy with a form of MnMoO₄, in space group P2/c, lies 11 meV per atom below the crystal.", "Spins are parallel out to 5.09 Å, and opposed in all of the Fe2–Fe2 pairs at 5.18 Å and in all of the Fe1–Fe1 pairs at 5.33 Å.", "This is the lowest state found from 23 collinear starts. The list's distances and energies, per Fe, are from rougher runs with fewer k-points, on the structure relaxed from parallel spins. With the full k-points, and relaxed only where that promised a gain, this state lies 1.4 meV per Fe below parallel spins. Relaxing this order promised next to no gain, so its structure is the one to which the parallel start relaxed. The list leaves out further states, from +0.1 up.", "The electrons with a U may settle in several states, and this is the lowest that a search found in this cell."]}}